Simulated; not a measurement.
{"formula": "K2PbBe2F8", "space_group": "R-3m", "property": "band gap under pressure", "method": {"name": "r²SCAN, from cells of slightly less and more volume with the shape and atoms relaxed, at 0 K", "program": "dft", "known_error": "In our tests of r²SCAN on nine mostly stiff crystals without moments, the gap's dE/d ln V was on average 1.0 eV from the measured one and its dE/dP 7 meV per GPa, though a soft crystal's error per GPa can be many times that."}, "notes": ["The slopes leave out spin–orbit coupling, which can change them.", "The remaining notes are on the crystal's structure and ground state.", "Without spin–orbit coupling, the gap in r²SCAN of a halide of Tl or Pb is typically about 10% too narrow.", "With spin–orbit coupling a gap in r²SCAN is usually too narrow, so it needn't be nearer the real one than the gap without."], "caution": "Some of these results are doubtful; see the notes after them.", "structure": {"cell": {"a": 5.401, "c": 20.465}, "sites": [["K", "6c", 0, 0, 0.2025], ["Pb", "3a", 0, 0, 0], ["Be", "6c", 0, 0, 0.403], ["F", "6c", 0, 0, 0.3279], ["F", "18h", 0.1566, 0.8434, 0.5717]], "relaxed_in": "r²SCAN", "starting_structure": "a measured one from the Crystallography Open Database"}, "values": {"gap_slope_with_pressure_meV_per_GPa": 5.1, "gap_slope_with_log_volume_eV": -0.25, "least_direct_gap_slope_with_log_volume_eV": -0.43, "hydrostatic_bulk_modulus_GPa": 49.6}, "ground_state": {"method": "r²SCAN", "program": "dft", "energy_above_hull_meV_per_atom": 0, "band_gap_eV": 6.14, "band_gap_with_spin_orbit_eV": 5.45, "magnetic_order": "none"}, "notes_on_the_results": {"notes": ["With 2% less and more volume (steps of 0.02 in ln V), and the shape and atoms relaxed, the pressure changes by +1.05 and −0.93 GPa, which is a bulk modulus of 49.6 GPa. Each 1% of volume changes a by 0.35% and c by 0.30%.", "The r²SCAN gap changes by +4 meV when squeezed and by −6 meV when stretched, so dE/d ln V is −0.25 eV and dE/dP is 5.1 meV per GPa.", "The least direct gap changes by +8 meV when squeezed and by −9 meV when stretched, so its dE/d ln V is −0.43 eV and its dE/dP is 8.7 meV per GPa.", "A slope of under 1 eV in the volume is within the method's error, so even its sign is unsure."]}, "run_times": {"this_property": ["r²SCAN relaxation in a fixed cell, 5 runs (13 atoms, 245 k-points): from 6 s (1 step) to 12 s (6 steps) on 16 vCPUs (AMD EPYC), summing to 45 s.", "r²SCAN single point with band energies, 3 runs (13 atoms, 108 k-points, bands at 22 k-points): 7 to 13 s each on 4 vCPUs (AMD EPYC), summing to 29 s.", "Together these used 14 vCPU-minutes."]}}